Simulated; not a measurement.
{"formula": "TiMn2Al5", "space_group": "I4/mmm", "property": "magnetocrystalline anisotropy and orbital moments", "method": {"name": "r²SCAN with spin–orbit coupling, in the projected form, by second variation, summed by tetrahedra", "program": "dft", "known_error": "On 20 ferromagnetic metals in our tests, given their measured structures and orders, it had the measured easy direction for 16 and the anisotropy constant within a factor of two for 10, but another order can reverse its sign. r²SCAN has no unique form for spins that can tilt. On 60 random magnets with small cells, in the DFT code but with smearing, older PAW data and coarser k-meshes, the spin–orbit part in its multicollinear form, which we trust less, differed from the projected form's by a median of 21%, and had the other sign for 6. In the projected form, second variation came within 10% of self-consistent runs for 56 of the 58 of those that had both."}, "notes": ["The anisotropy field is 2K/M, the magnetic hardness is √(K/μ₀M²), and the bound on the energy product is for a coercivity as large as that field.", "The anisotropy is for 0 K, and includes the dipolar energy. We haven't tested the orbital moments against measurements.", "An element's sites are numbered as they come in the structure.", "The remaining notes are on the crystal's structure and ground state.", "r²SCAN can give a metal moments that are too large, or that the real one lacks, and can choose the wrong order."], "structure": {"cell": {"a": 3.894, "c": 15.34}, "sites": [["Ti", "2a", 0, 0, 0], ["Mn", "4e", 0, 0, 0.2437], ["Al", "2b", 0, 0, 0.5], ["Al", "8g", 0, 0.5, 0.1342]], "relaxed_in": "r²SCAN", "starting_structure": "a calculated one from the Open Quantum Materials Database"}, "values": {"anisotropy_constant_MJ_per_m3": 0.24, "anisotropy_energy_meV_per_magnetic_atom": 0.087, "easy_axis": "c", "direction_is_clear_of_the_k_point_error": true, "anisotropy_field_T": 1.1, "magnetic_hardness_parameter": 0.99, "bound_on_the_energy_product_kJ_per_m3": 61, "spin_magnetisation_T": 0.56, "orbital_moments_μB": {"spins along c": {"Mn": 0.017}, "spins along a": {"Mn": 0.018}}}, "ground_state": {"method": "r²SCAN", "program": "dft", "energy_above_hull_meV_per_atom": 0, "magnetic_order": "ferromagnetic"}, "notes_on_the_results": {"notes": ["Spin–orbit coupling is added to the collinear state by second variation. In r²SCAN the spin moments within atomic spheres are Mn 2.90, Al2 −0.06 μB.", "The easy axis is c. Spins at right angles to it, along a, cost 0.087 meV per magnetic atom more, so K = 0.239 MJ/m³, to within about 0.002 from the k-points and how they are summed.", "In meV per magnetic atom, the energy along a less that along c is made of +0.182 from spin–orbit coupling in second variation with smearing, +0.000 from removing the smearing and −0.095 from the dipolar fields between the atoms (without a sample's shape). Half the change in each element's spin–orbit energy is Ti −0.005, Mn +0.184, Al +0.000. That splits what two elements cause together equally between them, and would add up to the first part if second order were exact.", "Orbital moments are means over a site's atoms, projected on orthogonalised (Löwdin) atomic orbitals, in second variation, and positive where parallel to the atom's spin.", "The dipolar part is summed over the spin density of the run without spin–orbit coupling. It leaves out each atom's field on itself, taking an atom to be all the points that lie nearest to it. With touching spheres as the atoms, it would be −0.094 meV per magnetic atom, in place of −0.095.", "In its projected form, r²SCAN sees the spin density only along the direction that is being tested, so a tilt of the spins away from that direction has no exchange field.", "The finest k-mesh has 4,096 points. The directions' energies are summed on it by tetrahedra, which have no smearing but converge more slowly with the k-mesh. The density, the spin and orbital moments and the elements' shares have a Gaussian smearing of 0.1 eV. The PAW data and the cutoff, of 528 eV, are the defaults of the DFT code."]}, "run_times": {"this_property": ["r²SCAN single point (8 atoms, 512 k-points, spin-polarised): 40 s on 4 vCPUs (Intel Xeon).", "NumPy and SciPy, dipolar sum over the spin density: 8 s on 4 vCPUs (Intel Xeon).", "r²SCAN single point with force-theorem magnetic anisotropy, continued from the converged state, 2 runs (8 atoms, 512 k-points, spin-polarised): 1.8 min and 5.9 min (4,096-point k-mesh for the non-self-consistent bands) on 4 vCPUs (Intel Xeon).", "Together these used 34 vCPU-minutes."]}}